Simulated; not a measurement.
{"formula": "CuCrO2", "space_group": "R-3m", "property": "magnetic ground state among collinear orders", "method": {"name": "r²SCAN+U (U = 1 eV on Cr)", "program": "dft", "known_error": "On oxides and halides with a U in our tests, it told rightly whether a magnet has a net moment or is an antiferromagnet in 158 of 184, missed measured ordered moments by 0.3 μB on average, and gave an order to 10 of 11 that really have none. Its competing phases and elements may have used one too. Put on one zero, their energies agreed within 0.13 meV per atom in nine of ten, but about one magnetic run in fifty ended in another state."}, "notes": ["The moments are spins alone, and a site's is that within a sphere whose radius is about 0.4 of its atom's shortest bond.", "In our tests on oxides, the gap in r²SCAN with a U missed measured ones by 0.5 eV on average, and was about as often too wide as too narrow.", "The nearest spins form triangles, whose three spins can't all be opposed. So a non-collinear order, which this search leaves out, may be lower."], "caution": "Some of these results are doubtful; see the notes after them.", "structure": {"cell": {"a": 2.972, "c": 17.095}, "sites": [["Cu", "3a", 0, 0, 0], ["Cr", "3b", 0, 0, 0.5], ["O", "6c", 0, 0, 0.1074]], "relaxed_in": "r²SCAN+U (U = 1 eV on Cr)", "starting_structure": "a measured one from the Crystallography Open Database"}, "values": {"magnetic_order": "antiferromagnetic", "kind_of_order_is_decided_in_this_method": true, "net_moment_μB_per_formula_unit": 0.0, "site_moments_μB": {"Cr": [2.44, -2.44]}, "list_of_orders": [{"order": "spins opposed in 2/3 of the Cr–Cr pairs at 2.99 Å, 1/3 at 5.18 Å and 1/3 at 5.92 Å", "energy_meV_per_magnetic_atom": -1.5}, {"order": "spins opposed in 2/3 of the Cr–Cr pairs at 2.99 Å, 1/3 at 5.18 Å and half at 5.92 Å", "energy_meV_per_magnetic_atom": -1.2}, {"order": "spins opposed in 1/3 of the Cr–Cr pairs at 2.99 Å, 2/3 at 5.18 Å and 1/6 at 5.92 Å", "energy_meV_per_magnetic_atom": -1.1}, {"order": "spins opposed in none of the Cr–Cr pairs at 2.99 Å, none at 5.18 Å and all at 5.92 Å", "energy_meV_per_magnetic_atom": -1.1}, {"order": "the ground state's order (spins opposed in 2/3 of the Cr–Cr pairs at 2.99 Å, 2/3 at 5.18 Å and 2/3 at 5.92 Å)", "energy_meV_per_magnetic_atom": 0.0}, {"order": "parallel spins", "energy_meV_per_magnetic_atom": 0}]}, "measured": ["The measured magnetic order of its Cr atoms is antiferromagnetic, in a proper screw, k = (0.3298, 0.3298, 0), at 5 K, by neutron diffraction, on a single crystal (Frontzek et al., arXiv:1109.1747, 2011).", "The measured ordered moment of its Cr atoms is 2.8 ± 0.2 μB, the largest moment of an elliptical helix, at 5 K, by neutron diffraction, on a single crystal (Frontzek et al., arXiv:1109.1747, 2011).", "A real order can be non-collinear, or repeat over a longer distance than any of the few arrangements that are calculated.", "An ordered moment that is measured by neutrons includes the orbital part, and in an antiferromagnet is lowered by zero-point fluctuations of the spins, while a calculated one is the spin within a sphere."], "ground_state": {"method": "r²SCAN+U", "program": "dft", "energy_above_hull_meV_per_atom": 0}, "notes_on_the_results": {"notes": ["By their coarse meshes of k-points, the list's energies can be several meV off.", "Spins are opposed in 2/3 of the Cr–Cr pairs at 2.97 Å. The spins form alternating (012) layers, 2.5 Å apart.", "This is the lowest state found from 11 collinear starts. The list's distances and energies, per Cr, are from rougher runs with fewer k-points, on the structure relaxed from parallel spins. With the two compared states relaxed and with the full k-points, this state lies 4.5 meV per Cr below parallel spins. The order that is lowest in the list has no final run to set against this one, so the pattern of the opposed spins is in doubt. The list leaves out further states, from −1.0 up.", "In its magnetic order, a distortion strains the crystal by up to 0.7%, which is averaged out in the structure that is given."]}}